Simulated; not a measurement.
{"formula": "C15H10Br2ClHgN3O", "space_group": "P-1", "property": "Bader charges", "method": {"name": "r²SCAN+rVV10, with Bader's analysis of the density", "program": "our DFT code", "known_error": "In our tests on over 100 crystals, our DFT code's and VASP's mean charges of an element differed by 0.01 e in the median, and by about 0.3 e at most, in perchlorates, where our DFT code's match a calculation with all the electrons."}, "notes": ["Sites are numbered by element in the order of the structure's list, and are given only where an element's atoms differ by 0.05 e or more.", "A Bader charge is not an oxidation state: in a salt it's usually smaller, and in an alloy it also counts how the atoms share the space.", "Our own script averages the atoms' charges, and gives any maximum of the density on a bond between two like atoms of a non-metal or metalloid to those atoms.", "The values leave out spin–orbit coupling.", "The remaining notes are on the crystal's structure and ground state.", "In a crystal of molecules, the gap in r²SCAN+rVV10 was typically 35 to 45% narrower than by G₀W₀ in our tests."], "values": {"mean_charges_e": {"Hg": 0.75, "C": 0.28, "O": -1.22, "N": -1.31, "H": 0.13, "Br": -0.4, "Cl": -0.26}, "charges_of_unlike_sites_e": {"C1": 0.57, "C2": 0.6, "C3": 0.57, "C4": 0.56, "C5": 1.54, "C6": 0.03, "C7": 0.03, "C8": -0.06, "C9": -0.03, "C10": -0.04, "C11": 0.01, "C12": 0.4, "C13": 0.0, "C14": 0.01, "C15": -0.03, "N1": -1.29, "N2": -1.28, "N3": -1.35, "H1": 0.11, "H2": 0.11, "H3": 0.11, "H4": 0.09, "H5": 0.47, "H6": 0.04, "H7": 0.09, "H8": 0.07, "H9": 0.09, "H10": 0.11}, "mean_basin_volumes_Å3": {"Hg": 24.8, "C": 9.5, "O": 17.3, "N": 14.2, "H": 5.9, "Br": 37.5, "Cl": 29.8}}, "structure": {"cell": {"a": 7.546, "b": 9.753, "c": 11.426, "alpha": 76.67, "beta": 81.65, "gamma": 74.1}, "sites": [["Hg", "2i", 0.0519, 0.4353, 0.1878], ["C", "2i", 0.0232, 0.7717, 0.2375], ["C", "2i", 0.0344, 0.1061, 0.7098], ["C", "2i", 0.1241, 0.3557, 0.6032], ["C", "2i", 0.1783, 0.2341, 0.5506], ["C", "2i", 0.2874, 0.2393, 0.4301], ["C", "2i", 0.3424, 0.0348, 0.9024], ["C", "2i", 0.3644, 0.8947, 0.8899], ["C", "2i", 0.3915, 0.8155, 0.3757], ["C", "2i", 0.4117, 0.6757, 0.3611], ["C", "2i", 0.4158, 0.275, 0.8311], ["C", "2i", 0.429, 0.1326, 0.8173], ["C", "2i", 0.4479, 0.0631, 0.2985], ["C", "2i", 0.4674, 0.9164, 0.2872], ["C", "2i", 0.4714, 0.8444, 0.7901], ["C", "2i", 0.4944, 0.3692, 0.7443], ["O", "2i", 0.311, 0.3543, 0.3665], ["N", "2i", 0.0245, 0.351, 0.7098], ["N", "2i", 0.1358, 0.1087, 0.6049], ["N", "2i", 0.3493, 0.1056, 0.4025], ["H", "2i", 0.0015, 0.9951, 0.2468], ["H", "2i", 0.1068, 0.773, 0.1518], ["H", "2i", 0.1631, 0.456, 0.5608], ["H", "2i", 0.2973, 0.8219, 0.9562], ["H", "2i", 0.3008, 0.0298, 0.466], ["H", "2i", 0.3132, 0.8458, 0.4573], ["H", "2i", 0.3424, 0.3096, 0.9122], ["H", "2i", 0.3522, 0.6006, 0.4304], ["H", "2i", 0.4838, 0.4781, 0.7564], ["H", "2i", 0.4858, 0.7341, 0.781], ["Br", "2i", 0.1232, 0.7251, 0.6745], ["Br", "2i", 0.243, 0.5448, 0.0178], ["Cl", "2i", 0.1992, 0.095, 0.0239]], "relaxed_in": "r²SCAN+rVV10", "starting_structure": "a measured one from the Crystallography Open Database"}, "ground_state": {"method": "r²SCAN+rVV10", "program": "our DFT code", "energy_above_hull_meV_per_atom": 269, "magnetic_order": "none"}, "notes_on_the_results": {"notes": ["The remaining notes are on the crystal's structure and ground state.", "Its volume ends 6% smaller than in the measured structure from which it began. The calculation leaves out thermal and zero-point expansion."]}, "run_times": {"this_property": ["Our DFT code, r²SCAN+rVV10 single point with Bader charges (66 atoms, 60 k-points): 77 s on 16 vCPUs (Intel Xeon)."]}}